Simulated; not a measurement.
{"material": "amorphous Ga₀.₆La₀.₄O₁.₅ on 4H-SiC", "family": "amorphous insulators on GaN and silicon carbide", "design": {"channel": "4H-SiC", "host": "Ga", "guest": "La", "share": 0.4, "nitrogen": 0}, "what": "one periodic stack of amorphous Ga₀.₆La₀.₄O₁.₅ and 4H-SiC(0001), with two interfaces", "formula": "Ga24La16C120H24O72Si120", "method": "Quenched from the melt with the learned potential PET-MAD, and partly relaxed in r²SCAN with the channel's inner planes held. The barriers use this stack's line-up, HSE06 edges for the channel, and dielectric-dependent PBE0 edges for the vibrating glass. The channel is two mirrored halves, whose backs are capped with hydrogen and face each other across a gap.", "check_against_measurements": {"summary": "Barriers for holes were compared with 18 photoemission values from three groups, mostly of simple oxides on GaN. A change of insulator within one group's values was 0.63 eV off, against 1.03 eV for predicting no change, but among the metal oxides alone it was hardly better than predicting no change. Barriers for electrons failed the same check (1.6 eV off, no better than no change), and oxynitrides, the interface's own dipole and the other properties are unchecked.", "properties": {"barrier for holes": {"bar": "missed, with an error in a change of 0.63 eV, where 0.5 was allowed and predicting no change gives 1.03", "least_change_taken_as_resolved": "0.65 eV"}}, "failed": {"barrier for electrons": "an error in a change of 1.63 eV, against a bar of 0.50 and 1.60 for predicting no change"}}, "known_limit": "Against 12 measured cases on GaN and SiC, ten of this method's conduction edges were within about 0.8 eV, as often high as low. MgO's was about 3 eV too low, and that of an oxide of Al and Ti 1.5 eV too high. So a change in the barrier for electrons between insulators was no better than predicting none.", "caveats": ["By our own rule, a cell is partly crystallised if its cations' strongest Bragg peak is over half a perfect crystal's. Glassy ones have 0.15 to 0.4 of it, and some lie between.", "The hybrid's gaps of these glasses can miss those of real films by about 2 eV either way. Silica's is 9.9 eV against a measured 8.9 (Afanas'ev and Stesmans, 2000), and MgO's barriers on GaN are 2.3 eV for holes and 0.1 for electrons, against a measured 1.2 and 2.8 (Supardan and colleagues, 2019)."], "quench_ps": 13.8, "partly_crystallised": false, "strongest_bragg_peak_of_the_cations": 0.284, "barriers_ev": {"electrons": 0.318, "holes": 1.74}, "r2scan_gap_at_one_k_point_ev": 2.208, "largest_force_left_ev_angstrom": 0.029, "structure_from_learned_potential": {"lattice_angstrom": [[9.228, 5.328, 0.0], [-9.228, 5.328, 0.0], [0.0, 0.0, 45.837]], "sites_fractional": [["Si", 0.0001, 0.5031, 0.5975], ["Si", 0.1728, 0.842, 0.598], ["Si", 0.9955, 0.9983, 0.6014], ["Si", 0.1625, 0.3327, 0.5993], ["Si", 0.3328, 0.6665, 0.59], ["Si", 0.3356, 0.1716, 0.5988], ["Si", 0.5022, 0.5031, 0.5986], ["Si", 0.6676, 0.8348, 0.5976], ["Si", 0.4988, 0.001, 0.5958], ["Si", 0.667, 0.3367, 0.5976], ["Si", 0.8321, 0.6661, 0.5981], ["Si", 0.8318, 0.1714, 0.5979], ["C", 0.1675, 0.6711, 0.5842], ["C", 0.3356, 0.0052, 0.5835], ["C", 0.164, 0.1653, 0.5861], ["C", 0.3317, 0.4989, 0.5845], ["C", 0.5005, 0.834, 0.5836], ["C", 0.4995, 0.336, 0.584], ["C", 0.6671, 0.6695, 0.584], ["C", 0.834, 0.0036, 0.5852], ["C", 0.6655, 0.1671, 0.5837], ["C", 0.8347, 0.5022, 0.5835], ["C", 0.0015, 0.836, 0.5855], ["C", 0.9987, 0.3354, 0.5843], ["Si", 0.1659, 0.6673, 0.5421], ["Si", 0.3336, 0.0018, 0.5426], ["Si", 0.1655, 0.1656, 0.544], ["Si", 0.333, 0.4989, 0.5424], ["Si", 0.5007, 0.8336, 0.5418], ["Si", 0.4999, 0.3337, 0.5431], ["Si", 0.6672, 0.6669, 0.543], ["Si", 0.8345, 0.0009, 0.5434], ["Si", 0.6667, 0.1672, 0.5427], ["Si", 0.8332, 0.5002, 0.5428], ["Si", 0.0002, 0.8345, 0.5437], ["Si", 0.9991, 0.3329, 0.5431], ["C", 0.1667, 0.5, 0.5293], ["C", 0.3333, 0.8333, 0.5293], ["C", 0.1667, 1.0, 0.5293], ["C", 0.3333, 0.3333, 0.5293], ["C", 0.5, 0.6667, 0.5293], ["C", 0.5, 0.1667, 0.5293], ["C", 0.6667, 0.5, 0.5293], ["C", 0.8333, 0.8333, 0.5293], ["C", 0.6667, 1.0, 0.5293], ["C", 0.8333, 0.3333, 0.5293], ["C", 0.0, 0.6667, 0.5293], ["C", 0.0, 0.1667, 0.5293], ["Si", 0.1667, 0.5, 0.488], ["Si", 0.3333, 0.8333, 0.488], ["Si", 0.1667, 1.0, 0.488], ["Si", 0.3333, 0.3333, 0.488], ["Si", 0.5, 0.6667, 0.488], ["Si", 0.5, 0.1667, 0.488], ["Si", 0.6667, 0.5, 0.488], ["Si", 0.8333, 0.8333, 0.488], ["Si", 0.6667, 1.0, 0.488], ["Si", 0.8333, 0.3333, 0.488], ["Si", 0.0, 0.6667, 0.488], ["Si", 0.0, 0.1667, 0.488], ["C", 0.1667, 0.6667, 0.4742], ["C", 0.3333, 0.0, 0.4742], ["C", 0.1667, 0.1667, 0.4742], ["C", 0.3333, 0.5, 0.4742], ["C", 0.5, 0.8333, 0.4742], ["C", 0.5, 0.3333, 0.4742], ["C", 0.6667, 0.6667, 0.4742], ["C", 0.8333, 0.0, 0.4742], ["C", 0.6667, 0.1667, 0.4742], ["C", 0.8333, 0.5, 0.4742], ["C", 0.0, 0.8333, 0.4742], ["C", 0.0, 0.3333, 0.4742], ["Si", 0.1667, 0.6667, 0.4331], ["Si", 0.3333, 0.0, 0.4331], ["Si", 0.1667, 0.1667, 0.4331], ["Si", 0.3333, 0.5, 0.4331], ["Si", 0.5, 0.8333, 0.4331], ["Si", 0.5, 0.3333, 0.4331], ["Si", 0.6667, 0.6667, 0.4331], ["Si", 0.8333, 0.0, 0.4331], ["Si", 0.6667, 0.1667, 0.4331], ["Si", 0.8333, 0.5, 0.4331], ["Si", 0.0, 0.8333, 0.4331], ["Si", 0.0, 0.3333, 0.4331], ["C", 1.0, 0.5, 0.4195], ["C", 0.1667, 0.8333, 0.4195], ["C", 0.0, 0.0, 0.4195], ["C", 0.1667, 0.3333, 0.4195], ["C", 0.3333, 0.6667, 0.4195], ["C", 0.3333, 0.1667, 0.4195], ["C", 0.5, 0.5, 0.4195], ["C", 0.6667, 0.8333, 0.4195], ["C", 0.5, 1.0, 0.4195], ["C", 0.6667, 0.3333, 0.4195], ["C", 0.8333, 0.6667, 0.4195], ["C", 0.8333, 0.1667, 0.4195], ["Si", 1.0, 0.5, 0.3781], ["Si", 0.1667, 0.8333, 0.3781], ["Si", 0.0, 0.0, 0.3781], ["Si", 0.1667, 0.3333, 0.3781], ["Si", 0.3333, 0.6667, 0.3781], ["Si", 0.3333, 0.1667, 0.3781], ["Si", 0.5, 0.5, 0.3781], ["Si", 0.6667, 0.8333, 0.3781], ["Si", 0.5, 1.0, 0.3781], ["Si", 0.6667, 0.3333, 0.3781], ["Si", 0.8333, 0.6667, 0.3781], ["Si", 0.8333, 0.1667, 0.3781], ["C", 0.1667, 0.6667, 0.3644], ["C", 0.3333, 0.0, 0.3644], ["C", 0.1667, 0.1667, 0.3644], ["C", 0.3333, 0.5, 0.3644], ["C", 0.5, 0.8333, 0.3644], ["C", 0.5, 0.3333, 0.3644], ["C", 0.6667, 0.6667, 0.3644], ["C", 0.8333, 0.0, 0.3644], ["C", 0.6667, 0.1667, 0.3644], ["C", 0.8333, 0.5, 0.3644], ["C", 0.0, 0.8333, 0.3644], ["C", 0.0, 0.3333, 0.3644], ["H", 0.1667, 0.6667, 0.341], ["H", 0.3333, 0.0, 0.341], ["H", 0.1667, 0.1667, 0.341], ["H", 0.3333, 0.5, 0.341], ["H", 0.5, 0.8333, 0.341], ["H", 0.5, 0.3333, 0.341], ["H", 0.6667, 0.6667, 0.341], ["H", 0.8333, 0.0, 0.341], ["H", 0.6667, 0.1667, 0.341], ["H", 0.8333, 0.5, 0.341], ["H", 0.0, 0.8333, 0.341], ["H", 0.0, 0.3333, 0.341], ["Si", 0.995, 0.4956, 0.0016], ["Si", 0.1661, 0.8285, 0.0], ["Si", 0.9973, 0.9973, 0.0014], ["Si", 0.1655, 0.3375, 0.9995], ["Si", 0.3368, 0.6675, 0.9997], ["Si", 0.325, 0.1656, 0.9987], ["Si", 0.5013, 0.5031, 0.9981], ["Si", 0.6646, 0.8356, 0.0001], ["Si", 0.4983, 0.0011, 0.0003], ["Si", 0.6629, 0.3326, 1.0], ["Si", 0.8303, 0.6647, 0.0008], ["Si", 0.8321, 0.1666, 0.001], ["C", 0.1667, 0.6631, 0.0132], ["C", 0.3302, 0.9996, 0.0128], ["C", 0.1621, 0.1675, 0.0136], ["C", 0.3356, 0.5012, 0.0131], ["C", 0.4991, 0.8348, 0.014], ["C", 0.4962, 0.3333, 0.0122], ["C", 0.6659, 0.6685, 0.0132], ["C", 0.8314, 0.9994, 0.0138], ["C", 0.6651, 0.1676, 0.0139], ["C", 0.8295, 0.4989, 0.0141], ["C", 0.9992, 0.8303, 0.0138], ["C", 0.9978, 0.332, 0.0145], ["Si", 0.1671, 0.6662, 0.0549], ["Si", 0.3328, 0.0001, 0.0546], ["Si", 0.1661, 0.1672, 0.0548], ["Si", 0.3341, 0.5001, 0.0546], ["Si", 0.4998, 0.8335, 0.0551], ["Si", 0.499, 0.3334, 0.0543], ["Si", 0.6662, 0.6668, 0.0548], ["Si", 0.8329, 0.9999, 0.0552], ["Si", 0.6664, 0.167, 0.0551], ["Si", 0.8324, 0.4997, 0.0553], ["Si", 0.0, 0.8327, 0.0551], ["Si", 0.9997, 0.3329, 0.0553], ["C", 0.1667, 0.5, 0.0685], ["C", 0.3333, 0.8333, 0.0685], ["C", 0.1667, 1.0, 0.0685], ["C", 0.3333, 0.3333, 0.0685], ["C", 0.5, 0.6667, 0.0685], ["C", 0.5, 0.1667, 0.0685], ["C", 0.6667, 0.5, 0.0685], ["C", 0.8333, 0.8333, 0.0685], ["C", 0.6667, 1.0, 0.0685], ["C", 0.8333, 0.3333, 0.0685], ["C", 0.0, 0.6667, 0.0685], ["C", 0.0, 0.1667, 0.0685], ["Si", 0.1667, 0.5, 0.1099], ["Si", 0.3333, 0.8333, 0.1099], ["Si", 0.1667, 1.0, 0.1099], ["Si", 0.3333, 0.3333, 0.1099], ["Si", 0.5, 0.6667, 0.1099], ["Si", 0.5, 0.1667, 0.1099], ["Si", 0.6667, 0.5, 0.1099], ["Si", 0.8333, 0.8333, 0.1099], ["Si", 0.6667, 1.0, 0.1099], ["Si", 0.8333, 0.3333, 0.1099], ["Si", 0.0, 0.6667, 0.1099], ["Si", 0.0, 0.1667, 0.1099], ["C", 0.1667, 0.6667, 0.1236], ["C", 0.3333, 0.0, 0.1236], ["C", 0.1667, 0.1667, 0.1236], ["C", 0.3333, 0.5, 0.1236], ["C", 0.5, 0.8333, 0.1236], ["C", 0.5, 0.3333, 0.1236], ["C", 0.6667, 0.6667, 0.1236], ["C", 0.8333, 0.0, 0.1236], ["C", 0.6667, 0.1667, 0.1236], ["C", 0.8333, 0.5, 0.1236], ["C", 0.0, 0.8333, 0.1236], ["C", 0.0, 0.3333, 0.1236], ["Si", 0.1667, 0.6667, 0.1648], ["Si", 0.3333, 0.0, 0.1648], ["Si", 0.1667, 0.1667, 0.1648], ["Si", 0.3333, 0.5, 0.1648], ["Si", 0.5, 0.8333, 0.1648], ["Si", 0.5, 0.3333, 0.1648], ["Si", 0.6667, 0.6667, 0.1648], ["Si", 0.8333, 0.0, 0.1648], ["Si", 0.6667, 0.1667, 0.1648], ["Si", 0.8333, 0.5, 0.1648], ["Si", 0.0, 0.8333, 0.1648], ["Si", 0.0, 0.3333, 0.1648], ["C", 1.0, 0.5, 0.1784], ["C", 0.1667, 0.8333, 0.1784], ["C", 0.0, 0.0, 0.1784], ["C", 0.1667, 0.3333, 0.1784], ["C", 0.3333, 0.6667, 0.1784], ["C", 0.3333, 0.1667, 0.1784], ["C", 0.5, 0.5, 0.1784], ["C", 0.6667, 0.8333, 0.1784], ["C", 0.5, 1.0, 0.1784], ["C", 0.6667, 0.3333, 0.1784], ["C", 0.8333, 0.6667, 0.1784], ["C", 0.8333, 0.1667, 0.1784], ["Si", 1.0, 0.5, 0.2197], ["Si", 0.1667, 0.8333, 0.2197], ["Si", 0.0, 0.0, 0.2197], ["Si", 0.1667, 0.3333, 0.2197], ["Si", 0.3333, 0.6667, 0.2197], ["Si", 0.3333, 0.1667, 0.2197], ["Si", 0.5, 0.5, 0.2197], ["Si", 0.6667, 0.8333, 0.2197], ["Si", 0.5, 1.0, 0.2197], ["Si", 0.6667, 0.3333, 0.2197], ["Si", 0.8333, 0.6667, 0.2197], ["Si", 0.8333, 0.1667, 0.2197], ["C", 0.1667, 0.6667, 0.2335], ["C", 0.3333, 0.0, 0.2335], ["C", 0.1667, 0.1667, 0.2335], ["C", 0.3333, 0.5, 0.2335], ["C", 0.5, 0.8333, 0.2335], ["C", 0.5, 0.3333, 0.2335], ["C", 0.6667, 0.6667, 0.2335], ["C", 0.8333, 0.0, 0.2335], ["C", 0.6667, 0.1667, 0.2335], ["C", 0.8333, 0.5, 0.2335], ["C", 0.0, 0.8333, 0.2335], ["C", 0.0, 0.3333, 0.2335], ["H", 0.1667, 0.6667, 0.2568], ["H", 0.3333, 0.0, 0.2568], ["H", 0.1667, 0.1667, 0.2568], ["H", 0.3333, 0.5, 0.2568], ["H", 0.5, 0.8333, 0.2568], ["H", 0.5, 0.3333, 0.2568], ["H", 0.6667, 0.6667, 0.2568], ["H", 0.8333, 0.0, 0.2568], ["H", 0.6667, 0.1667, 0.2568], ["H", 0.8333, 0.5, 0.2568], ["H", 0.0, 0.8333, 0.2568], ["H", 0.0, 0.3333, 0.2568], ["O", 0.7023, 0.881, 0.7556], ["Ga", 0.8355, 0.183, 0.8929], ["O", 0.3415, 0.5407, 0.9118], ["O", 0.3009, 0.4683, 0.8052], ["O", 0.1476, 0.9273, 0.8493], ["La", 0.5852, 0.8719, 0.8061], ["O", 0.7525, 0.2091, 0.7363], ["O", 0.1538, 0.81, 0.964], ["O", 0.6617, 0.8497, 0.633], ["La", 0.4729, 0.2534, 0.8512], ["O", 0.6703, 0.9251, 0.861], ["O", 0.5411, 0.3763, 0.8039], ["La", 0.1635, 0.217, 0.6754], ["O", 0.8, 0.74, 0.6866], ["Ga", 0.7384, 0.8446, 0.8897], ["O", 0.1436, 0.615, 0.804], ["O", 0.9273, 0.703, 0.812], ["Ga", 0.765, 0.6538, 0.8362], ["Ga", 0.0012, 0.8246, 0.9487], ["O", 0.4494, 0.0468, 0.879], ["O", 0.5662, 0.1357, 0.6752], ["O", 0.0076, 0.998, 0.7796], ["Ga", 0.5848, 0.1422, 0.7147], ["O", 0.4047, 0.4417, 0.8587], ["Ga", 0.2699, 0.8917, 0.7208], ["O", 0.4966, 0.0521, 0.808], ["O", 0.3889, 0.3849, 0.6943], ["Ga", 0.3552, 0.3352, 0.7971], ["O", 0.2491, 0.9844, 0.6873], ["La", 0.255, 0.8853, 0.8107], ["O", 0.2743, 0.2131, 0.8991], ["O", 0.9798, 0.4809, 0.966], ["Ga", 0.162, 0.0723, 0.7528], ["O", 0.4638, 0.949, 0.7237], ["Ga", 0.495, 0.9041, 0.8755], ["O", 0.0893, 0.3947, 0.7574], ["O", 0.1626, 0.351, 0.9644], ["La", 0.2391, 0.5154, 0.8504], ["O", 0.7178, 0.9624, 0.6843], ["O", 0.6559, 0.8432, 0.9638], ["O", 0.198, 0.8564, 0.6332], ["Ga", 0.9217, 0.3639, 0.6583], ["O", 0.8219, 0.182, 0.6348], ["Ga", 0.841, 0.4693, 0.8789], ["O", 0.8524, 0.0287, 0.907], ["La", 0.6353, 0.259, 0.7782], ["O", 0.1439, 0.7045, 0.71], ["La", 0.7961, 0.7212, 0.766], ["La", 0.152, 0.5802, 0.93], ["Ga", 0.6816, 0.5271, 0.9358], ["O", 0.859, 0.8029, 0.865], ["O", 0.5237, 0.527, 0.9619], ["O", 0.1554, 0.3337, 0.6339], ["La", 0.9038, 0.1208, 0.7499], ["O", 0.8325, 0.6665, 0.9637], ["O", 0.84, 0.3732, 0.8097], ["Ga", 0.368, 0.0322, 0.6552], ["O", 0.3893, 0.7174, 0.7664], ["O", 0.6862, 0.7252, 0.8107], ["Ga", 0.4493, 0.3823, 0.7312], ["O", 0.349, 0.672, 0.9637], ["O", 0.8252, 0.1632, 0.9648], ["O", 0.3051, 0.161, 0.9636], ["O", 0.5305, 0.8529, 0.9144], ["O", 0.6674, 0.3393, 0.9637], ["Ga", 0.9526, 0.557, 0.7972], ["Ga", 0.6566, 0.042, 0.6564], ["O", 0.6595, 0.684, 0.9149], ["La", 0.6279, 0.4646, 0.6678], ["O", 0.0664, 0.0862, 0.7208], ["O", 0.3392, 0.1664, 0.6348], ["O", 0.8268, 0.6641, 0.6331], ["O", 0.5687, 0.5714, 0.7425], ["O", 0.5456, 0.3823, 0.9115], ["Ga", 0.4007, 0.4144, 0.8982], ["O", 0.8605, 0.5337, 0.7616], ["Ga", 0.7972, 0.8694, 0.6613], ["O", 0.3765, 0.7741, 0.8465], ["Ga", 0.233, 0.5452, 0.7774], ["O", 0.9901, 0.9781, 0.9655], ["O", 0.2611, 0.1673, 0.8189], ["Ga", 0.5032, 0.6795, 0.9379], ["O", 0.2261, 0.9432, 0.7563], ["La", 0.0169, 0.0413, 0.8303], ["O", 0.5046, 0.0069, 0.9645], ["O", 0.5499, 0.2828, 0.7298], ["Ga", 0.0355, 0.8006, 0.877], ["Ga", 0.8669, 0.245, 0.8305], ["O", 0.4912, 0.9841, 0.6318], ["O", 0.0607, 0.8875, 0.9124], ["Ga", 0.8242, 0.3315, 0.9429], ["La", 0.5237, 0.7577, 0.7239], ["O", 0.7845, 0.2759, 0.8652], ["O", 0.3066, 0.2682, 0.7588], ["O", 0.0158, 0.517, 0.6328], ["O", 0.8136, 0.0958, 0.8045], ["La", 0.9726, 0.4661, 0.7242], ["O", 0.8292, 0.4888, 0.919], ["O", 0.8565, 0.4723, 0.6806], ["O", 0.6891, 0.1631, 0.9197], ["O", 0.0335, 0.6229, 0.876], ["La", 0.0931, 0.1715, 0.9305], ["La", 0.0144, 0.734, 0.6691], ["O", 0.0251, 0.2601, 0.8496], ["O", 0.9762, 0.9848, 0.6381], ["O", 0.0032, 0.3122, 0.6875], ["O", 0.7105, 0.4886, 0.8563], ["La", 0.4344, 0.1313, 0.9264], ["Ga", 0.6546, 0.9999, 0.9432], ["O", 0.9822, 0.3388, 0.9143], ["O", 0.6728, 0.3398, 0.6322], ["O", 0.5018, 0.5064, 0.6332]]}, "structure_after_r2scan": {"lattice_angstrom": [[9.228, 5.328, 0.0], [-9.228, 5.328, 0.0], [0.0, 0.0, 45.837]], "sites_fractional": [["Si", 0.0012, 0.5015, 0.5974], ["Si", 0.1728, 0.8399, 0.598], ["Si", 0.9966, 0.9971, 0.6012], ["Si", 0.1637, 0.3317, 0.5995], ["Si", 0.333, 0.6653, 0.5902], ["Si", 0.3363, 0.1695, 0.599], ["Si", 0.503, 0.5021, 0.599], ["Si", 0.6681, 0.8334, 0.5972], ["Si", 0.4987, 0.9988, 0.5957], ["Si", 0.6675, 0.3352, 0.5978], ["Si", 0.8333, 0.6653, 0.5982], ["Si", 0.8326, 0.1698, 0.5978], ["C", 0.1678, 0.6697, 0.5839], ["C", 0.3358, 0.0037, 0.5835], ["C", 0.1654, 0.1645, 0.5862], ["C", 0.3325, 0.4982, 0.5846], ["C", 0.5009, 0.8325, 0.5832], ["C", 0.4998, 0.3348, 0.5842], ["C", 0.6679, 0.6682, 0.584], ["C", 0.8346, 0.0025, 0.585], ["C", 0.6659, 0.1658, 0.5838], ["C", 0.8352, 0.501, 0.5836], ["C", 0.0019, 0.8347, 0.5853], ["C", 0.9995, 0.334, 0.5843], ["Si", 0.166, 0.6671, 0.5421], ["Si", 0.3336, 0.0016, 0.5428], ["Si", 0.1657, 0.1654, 0.5442], ["Si", 0.3331, 0.4988, 0.5426], ["Si", 0.5007, 0.8333, 0.5417], ["Si", 0.5, 0.3336, 0.5434], ["Si", 0.6673, 0.6666, 0.5432], ["Si", 0.8346, 0.0007, 0.5435], ["Si", 0.6666, 0.167, 0.5429], ["Si", 0.8332, 0.4999, 0.5431], ["Si", 0.0004, 0.8343, 0.5438], ["Si", 0.9991, 0.3326, 0.5432], ["C", 0.1667, 0.5, 0.5293], ["C", 0.3333, 0.8333, 0.5293], ["C", 0.1667, 1.0, 0.5293], ["C", 0.3333, 0.3333, 0.5293], ["C", 0.5, 0.6667, 0.5293], ["C", 0.5, 0.1667, 0.5293], ["C", 0.6667, 0.5, 0.5293], ["C", 0.8333, 0.8333, 0.5293], ["C", 0.6667, 1.0, 0.5293], ["C", 0.8333, 0.3333, 0.5293], ["C", 0.0, 0.6667, 0.5293], ["C", 0.0, 0.1667, 0.5293], ["Si", 0.1667, 0.5, 0.488], ["Si", 0.3333, 0.8333, 0.488], ["Si", 0.1667, 1.0, 0.488], ["Si", 0.3333, 0.3333, 0.488], ["Si", 0.5, 0.6667, 0.488], ["Si", 0.5, 0.1667, 0.488], ["Si", 0.6667, 0.5, 0.488], ["Si", 0.8333, 0.8333, 0.488], ["Si", 0.6667, 1.0, 0.488], ["Si", 0.8333, 0.3333, 0.488], ["Si", 0.0, 0.6667, 0.488], ["Si", 0.0, 0.1667, 0.488], ["C", 0.1667, 0.6667, 0.4742], ["C", 0.3333, 0.0, 0.4742], ["C", 0.1667, 0.1667, 0.4742], ["C", 0.3333, 0.5, 0.4742], ["C", 0.5, 0.8333, 0.4742], ["C", 0.5, 0.3333, 0.4742], ["C", 0.6667, 0.6667, 0.4742], ["C", 0.8333, 0.0, 0.4742], ["C", 0.6667, 0.1667, 0.4742], ["C", 0.8333, 0.5, 0.4742], ["C", 0.0, 0.8333, 0.4742], ["C", 0.0, 0.3333, 0.4742], ["Si", 0.1667, 0.6667, 0.4331], ["Si", 0.3333, 0.0, 0.4331], ["Si", 0.1667, 0.1667, 0.4331], ["Si", 0.3333, 0.5, 0.4331], ["Si", 0.5, 0.8333, 0.4331], ["Si", 0.5, 0.3333, 0.4331], ["Si", 0.6667, 0.6667, 0.4331], ["Si", 0.8333, 0.0, 0.4331], ["Si", 0.6667, 0.1667, 0.4331], ["Si", 0.8333, 0.5, 0.4331], ["Si", 0.0, 0.8333, 0.4331], ["Si", 0.0, 0.3333, 0.4331], ["C", 1.0, 0.5, 0.4195], ["C", 0.1667, 0.8333, 0.4195], ["C", 0.0, 0.0, 0.4195], ["C", 0.1667, 0.3333, 0.4195], ["C", 0.3333, 0.6667, 0.4195], ["C", 0.3333, 0.1667, 0.4195], ["C", 0.5, 0.5, 0.4195], ["C", 0.6667, 0.8333, 0.4195], ["C", 0.5, 1.0, 0.4195], ["C", 0.6667, 0.3333, 0.4195], ["C", 0.8333, 0.6667, 0.4195], ["C", 0.8333, 0.1667, 0.4195], ["Si", 1.0, 0.5, 0.3781], ["Si", 0.1667, 0.8333, 0.3781], ["Si", 0.0, 0.0, 0.3781], ["Si", 0.1667, 0.3333, 0.3781], ["Si", 0.3333, 0.6667, 0.3781], ["Si", 0.3333, 0.1667, 0.3781], ["Si", 0.5, 0.5, 0.3781], ["Si", 0.6667, 0.8333, 0.3781], ["Si", 0.5, 1.0, 0.3781], ["Si", 0.6667, 0.3333, 0.3781], ["Si", 0.8333, 0.6667, 0.3781], ["Si", 0.8333, 0.1667, 0.3781], ["C", 0.1667, 0.6667, 0.3644], ["C", 0.3333, 0.0, 0.3644], ["C", 0.1667, 0.1667, 0.3644], ["C", 0.3333, 0.5, 0.3644], ["C", 0.5, 0.8333, 0.3644], ["C", 0.5, 0.3333, 0.3644], ["C", 0.6667, 0.6667, 0.3644], ["C", 0.8333, 0.0, 0.3644], ["C", 0.6667, 0.1667, 0.3644], ["C", 0.8333, 0.5, 0.3644], ["C", 0.0, 0.8333, 0.3644], ["C", 0.0, 0.3333, 0.3644], ["H", 0.1667, 0.6667, 0.341], ["H", 0.3333, 0.0, 0.341], ["H", 0.1667, 0.1667, 0.341], ["H", 0.3333, 0.5, 0.341], ["H", 0.5, 0.8333, 0.341], ["H", 0.5, 0.3333, 0.341], ["H", 0.6667, 0.6667, 0.341], ["H", 0.8333, 0.0, 0.341], ["H", 0.6667, 0.1667, 0.341], ["H", 0.8333, 0.5, 0.341], ["H", 0.0, 0.8333, 0.341], ["H", 0.0, 0.3333, 0.341], ["Si", 0.9962, 0.4949, 0.0017], ["Si", 0.1671, 0.8275, 0.0002], ["Si", 0.9981, 0.9958, 0.0011], ["Si", 0.1663, 0.3369, 0.9997], ["Si", 0.338, 0.6662, 0.9998], ["Si", 0.3264, 0.1646, 0.9987], ["Si", 0.5026, 0.5021, 0.9981], ["Si", 0.6654, 0.8344, 0.0002], ["Si", 0.4983, 0.0003, 0.0007], ["Si", 0.6645, 0.3317, 1.0], ["Si", 0.8317, 0.6641, 0.0007], ["Si", 0.8326, 0.1651, 0.0014], ["C", 0.1678, 0.6624, 0.0134], ["C", 0.3307, 0.9988, 0.0131], ["C", 0.163, 0.1664, 0.0134], ["C", 0.3366, 0.5001, 0.0133], ["C", 0.4999, 0.8341, 0.0141], ["C", 0.4974, 0.3324, 0.0121], ["C", 0.6669, 0.6676, 0.0132], ["C", 0.8325, 0.9982, 0.0139], ["C", 0.6657, 0.1666, 0.0142], ["C", 0.8306, 0.4985, 0.0142], ["C", 0.0001, 0.8296, 0.0139], ["C", 0.9984, 0.3311, 0.0147], ["Si", 0.1673, 0.6658, 0.0548], ["Si", 0.3327, 0.9999, 0.0546], ["Si", 0.1661, 0.1669, 0.0546], ["Si", 0.3343, 0.4999, 0.0545], ["Si", 0.4998, 0.8333, 0.055], ["Si", 0.4992, 0.3333, 0.0541], ["Si", 0.6664, 0.6667, 0.0547], ["Si", 0.8331, 0.9997, 0.0551], ["Si", 0.6664, 0.1669, 0.0551], ["Si", 0.8325, 0.4996, 0.0552], ["Si", 0.0, 0.8325, 0.0551], ["Si", 0.9998, 0.3326, 0.0553], ["C", 0.1667, 0.5, 0.0685], ["C", 0.3333, 0.8333, 0.0685], ["C", 0.1667, 1.0, 0.0685], ["C", 0.3333, 0.3333, 0.0685], ["C", 0.5, 0.6667, 0.0685], ["C", 0.5, 0.1667, 0.0685], ["C", 0.6667, 0.5, 0.0685], ["C", 0.8333, 0.8333, 0.0685], ["C", 0.6667, 1.0, 0.0685], ["C", 0.8333, 0.3333, 0.0685], ["C", 0.0, 0.6667, 0.0685], ["C", 0.0, 0.1667, 0.0685], ["Si", 0.1667, 0.5, 0.1099], ["Si", 0.3333, 0.8333, 0.1099], ["Si", 0.1667, 1.0, 0.1099], ["Si", 0.3333, 0.3333, 0.1099], ["Si", 0.5, 0.6667, 0.1099], ["Si", 0.5, 0.1667, 0.1099], ["Si", 0.6667, 0.5, 0.1099], ["Si", 0.8333, 0.8333, 0.1099], ["Si", 0.6667, 1.0, 0.1099], ["Si", 0.8333, 0.3333, 0.1099], ["Si", 0.0, 0.6667, 0.1099], ["Si", 0.0, 0.1667, 0.1099], ["C", 0.1667, 0.6667, 0.1236], ["C", 0.3333, 0.0, 0.1236], ["C", 0.1667, 0.1667, 0.1236], ["C", 0.3333, 0.5, 0.1236], ["C", 0.5, 0.8333, 0.1236], ["C", 0.5, 0.3333, 0.1236], ["C", 0.6667, 0.6667, 0.1236], ["C", 0.8333, 0.0, 0.1236], ["C", 0.6667, 0.1667, 0.1236], ["C", 0.8333, 0.5, 0.1236], ["C", 0.0, 0.8333, 0.1236], ["C", 0.0, 0.3333, 0.1236], ["Si", 0.1667, 0.6667, 0.1648], ["Si", 0.3333, 0.0, 0.1648], ["Si", 0.1667, 0.1667, 0.1648], ["Si", 0.3333, 0.5, 0.1648], ["Si", 0.5, 0.8333, 0.1648], ["Si", 0.5, 0.3333, 0.1648], ["Si", 0.6667, 0.6667, 0.1648], ["Si", 0.8333, 0.0, 0.1648], ["Si", 0.6667, 0.1667, 0.1648], ["Si", 0.8333, 0.5, 0.1648], ["Si", 0.0, 0.8333, 0.1648], ["Si", 0.0, 0.3333, 0.1648], ["C", 1.0, 0.5, 0.1784], ["C", 0.1667, 0.8333, 0.1784], ["C", 0.0, 0.0, 0.1784], ["C", 0.1667, 0.3333, 0.1784], ["C", 0.3333, 0.6667, 0.1784], ["C", 0.3333, 0.1667, 0.1784], ["C", 0.5, 0.5, 0.1784], ["C", 0.6667, 0.8333, 0.1784], ["C", 0.5, 1.0, 0.1784], ["C", 0.6667, 0.3333, 0.1784], ["C", 0.8333, 0.6667, 0.1784], ["C", 0.8333, 0.1667, 0.1784], ["Si", 1.0, 0.5, 0.2197], ["Si", 0.1667, 0.8333, 0.2197], ["Si", 0.0, 0.0, 0.2197], ["Si", 0.1667, 0.3333, 0.2197], ["Si", 0.3333, 0.6667, 0.2197], ["Si", 0.3333, 0.1667, 0.2197], ["Si", 0.5, 0.5, 0.2197], ["Si", 0.6667, 0.8333, 0.2197], ["Si", 0.5, 1.0, 0.2197], ["Si", 0.6667, 0.3333, 0.2197], ["Si", 0.8333, 0.6667, 0.2197], ["Si", 0.8333, 0.1667, 0.2197], ["C", 0.1667, 0.6667, 0.2335], ["C", 0.3333, 0.0, 0.2335], ["C", 0.1667, 0.1667, 0.2335], ["C", 0.3333, 0.5, 0.2335], ["C", 0.5, 0.8333, 0.2335], ["C", 0.5, 0.3333, 0.2335], ["C", 0.6667, 0.6667, 0.2335], ["C", 0.8333, 0.0, 0.2335], ["C", 0.6667, 0.1667, 0.2335], ["C", 0.8333, 0.5, 0.2335], ["C", 0.0, 0.8333, 0.2335], ["C", 0.0, 0.3333, 0.2335], ["H", 0.1667, 0.6667, 0.2568], ["H", 0.3333, 0.0, 0.2568], ["H", 0.1667, 0.1667, 0.2568], ["H", 0.3333, 0.5, 0.2568], ["H", 0.5, 0.8333, 0.2568], ["H", 0.5, 0.3333, 0.2568], ["H", 0.6667, 0.6667, 0.2568], ["H", 0.8333, 0.0, 0.2568], ["H", 0.6667, 0.1667, 0.2568], ["H", 0.8333, 0.5, 0.2568], ["H", 0.0, 0.8333, 0.2568], ["H", 0.0, 0.3333, 0.2568], ["O", 0.7258, 0.8826, 0.7572], ["Ga", 0.8384, 0.1739, 0.8944], ["O", 0.349, 0.535, 0.9114], ["O", 0.3294, 0.4755, 0.804], ["O", 0.1656, 0.9212, 0.8491], ["La", 0.6063, 0.8723, 0.8073], ["O", 0.7678, 0.2017, 0.7363], ["O", 0.1555, 0.8082, 0.9644], ["O", 0.6636, 0.8483, 0.6327], ["La", 0.502, 0.2542, 0.8507], ["O", 0.678, 0.9156, 0.8626], ["O", 0.5733, 0.3902, 0.8035], ["La", 0.1703, 0.2141, 0.6753], ["O", 0.8088, 0.7369, 0.6865], ["Ga", 0.7567, 0.8407, 0.8894], ["O", 0.1588, 0.6108, 0.8037], ["O", 0.9405, 0.692, 0.8123], ["Ga", 0.7822, 0.649, 0.8366], ["Ga", 0.0052, 0.8233, 0.9484], ["O", 0.463, 0.0459, 0.8792], ["O", 0.5748, 0.1291, 0.6747], ["O", 0.0357, 0.0017, 0.7815], ["Ga", 0.6031, 0.1412, 0.7138], ["O", 0.4294, 0.4425, 0.8585], ["Ga", 0.2829, 0.8866, 0.7205], ["O", 0.5167, 0.0558, 0.8079], ["O", 0.3975, 0.375, 0.6941], ["Ga", 0.3843, 0.3425, 0.7975], ["O", 0.2573, 0.9782, 0.6874], ["La", 0.2731, 0.881, 0.81], ["O", 0.2797, 0.2096, 0.899], ["O", 0.9824, 0.4792, 0.9663], ["Ga", 0.1828, 0.072, 0.7535], ["O", 0.4778, 0.9488, 0.7234], ["Ga", 0.5042, 0.8999, 0.8761], ["O", 0.1115, 0.3978, 0.7569], ["O", 0.1649, 0.3512, 0.9647], ["La", 0.2653, 0.5186, 0.8495], ["O", 0.7201, 0.9518, 0.6839], ["O", 0.6574, 0.841, 0.964], ["O", 0.1973, 0.8522, 0.6331], ["Ga", 0.9284, 0.3596, 0.6579], ["O", 0.8237, 0.1782, 0.6347], ["Ga", 0.8629, 0.4678, 0.88], ["O", 0.8702, 0.0265, 0.9057], ["La", 0.6462, 0.257, 0.777], ["O", 0.1536, 0.6993, 0.7103], ["La", 0.8043, 0.7097, 0.7675], ["La", 0.1574, 0.5731, 0.9306], ["Ga", 0.6882, 0.5239, 0.9359], ["O", 0.8763, 0.798, 0.8655], ["O", 0.5266, 0.5252, 0.9619], ["O", 0.1577, 0.332, 0.6341], ["La", 0.9271, 0.1241, 0.7534], ["O", 0.8362, 0.6654, 0.9637], ["O", 0.8559, 0.3604, 0.8074], ["Ga", 0.3749, 0.0307, 0.6553], ["O", 0.4092, 0.7256, 0.7674], ["O", 0.7007, 0.7206, 0.812], ["Ga", 0.4636, 0.3789, 0.7306], ["O", 0.3523, 0.6693, 0.9639], ["O", 0.8241, 0.1595, 0.9653], ["O", 0.3078, 0.1586, 0.9635], ["O", 0.5251, 0.847, 0.9157], ["O", 0.6709, 0.3372, 0.9638], ["Ga", 0.967, 0.5484, 0.7967], ["Ga", 0.6591, 0.0307, 0.6555], ["O", 0.6689, 0.683, 0.9151], ["La", 0.6348, 0.4644, 0.6677], ["O", 0.0852, 0.0923, 0.7226], ["O", 0.3399, 0.1617, 0.6351], ["O", 0.8298, 0.6653, 0.6333], ["O", 0.5818, 0.5687, 0.7416], ["O", 0.5527, 0.3776, 0.912], ["Ga", 0.4097, 0.4093, 0.8976], ["O", 0.8766, 0.5303, 0.761], ["Ga", 0.8013, 0.8612, 0.6603], ["O", 0.3919, 0.7777, 0.8456], ["Ga", 0.255, 0.5492, 0.7769], ["O", 0.992, 0.9759, 0.9653], ["O", 0.2934, 0.1751, 0.8197], ["Ga", 0.5085, 0.6761, 0.9377], ["O", 0.2423, 0.9393, 0.7562], ["La", 0.0484, 0.0503, 0.8315], ["O", 0.5023, 0.0056, 0.965], ["O", 0.5723, 0.2868, 0.7279], ["Ga", 0.0538, 0.7994, 0.8773], ["Ga", 0.8925, 0.2466, 0.8307], ["O", 0.4908, 0.9772, 0.6316], ["O", 0.075, 0.8863, 0.9127], ["Ga", 0.8279, 0.3272, 0.9434], ["La", 0.5494, 0.7674, 0.7245], ["O", 0.8082, 0.2752, 0.8653], ["O", 0.3344, 0.2648, 0.7599], ["O", 0.0193, 0.515, 0.6327], ["O", 0.8408, 0.0878, 0.8074], ["La", 0.9859, 0.46, 0.7237], ["O", 0.8366, 0.4846, 0.9194], ["O", 0.8653, 0.4681, 0.6807], ["O", 0.6919, 0.1562, 0.9199], ["O", 0.0549, 0.6224, 0.8787], ["La", 0.1023, 0.1721, 0.931], ["La", 0.022, 0.7289, 0.6693], ["O", 0.0602, 0.2748, 0.8476], ["O", 0.9785, 0.9839, 0.6378], ["O", 0.0118, 0.3088, 0.6869], ["O", 0.7336, 0.4855, 0.857], ["La", 0.4352, 0.1266, 0.9261], ["Ga", 0.6485, 0.9938, 0.9442], ["O", 0.9844, 0.3311, 0.9156], ["O", 0.6731, 0.3368, 0.6324], ["O", 0.5039, 0.5061, 0.6337]]}, "definitions": "The barrier for holes is the channel's valence edge less the insulator's, and that for electrons is the insulator's conduction edge less the channel's. By our own rule, the glass's valence edge passes over one filled level for every 20 anions, which in oxides usually puts it 0.2 to 0.7 eV under the highest, and with nitrogen can put it further. Its conduction edge passes over up to as many empty levels that are spread over fewer than ten atoms.", "run_times": ["r²SCAN and HSE06 on the channel's crystal (8 atoms): 8 s on 16 vCPUs (Intel Xeon).", "melt, quench and vibrations of the glass with PET-MAD, 6 runs (105 atoms): 949 to 1,960 s each on 4 vCPUs (AMD EPYC, Intel Xeon).", "r²SCAN relaxation of the glass in the DFT code, 6 runs (105 atoms): 133 to 322 s each on 16 vCPUs (AMD EPYC).", "levels of the glass in the DFT code, once with HSE06 and twice with dielectric-dependent PBE0, 6 runs (105 atoms): 443 to 688 s each on 16 vCPUs (AMD EPYC, Intel Xeon).", "melt and quench of the insulator on the channel with PET-MAD, 10 runs (280 atoms): 864 to 2,661 s each on 16 vCPUs (AMD EPYC, Intel Xeon).", "r²SCAN relaxation of the stack in the DFT code, 10 runs (376 atoms): 173 to 838 s each on 16 vCPUs (Intel Xeon)."]}